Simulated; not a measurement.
{"material": "amorphous Si₆₂Al₁₅B₁₄Ti₉ oxide", "family": "silicate glasses and oxynitrides", "design": {"base": "Si", "second": "Al", "second_percent": 15, "third": "B", "third_percent": 14, "fourth": "Ti", "fourth_percent": 9, "nitrogen": 0}, "nominal_atomic_percent": {"Al": 5.25, "B": 4.9, "O": 64.97, "Si": 21.72, "Ti": 3.15}, "method": "One cell of this glass, which learned potentials quenched from the melt and DFT then relaxed. One cell's values scatter about the glass's. Springs kept the hot anions from pairing. So fast a quench leaves more disorder than a real glass has, and the composition may really crystallise or unmix. VASP then calculated the cells in r²SCAN+rVV10 at one k-point, without spin. A cell counts as relaxed if no force is over 0.15 eV/Å. A learned potential proposes how the ions follow a strain or a field, and directions in which it slides are pinned. That can leave one cell's modulus a fifth too high. The moduli are Voigt's averages, an upper bound. Neighbours are counted within 1.32 times the cation's usual distance to its three nearest anions, and their means are over the cations. The mean bond length averages each kind of bond's median. The formation energy is from the elements' crystals and molecules, whose runs had their own cutoff and k-meshes, with no correction. The electrons' responses are plain r²SCAN's. The spectrum is of independent electrons on a finer mesh, with the empty bands raised by HSE06's shift. Tauc's line is fitted where α is 30,000 to 100,000 per cm, and no gap is given where it ends well below the cells' lowest transitions. The index is at 633 nm, from ε∞ in a finite field, with that spectrum's dispersion.", "check_against_measurements": {"summary": "Against measurements on dense films and bulk glasses of oxides and oxynitrides, this method's mean error, and its root-mean-square error in a change, were: density 1% low and 5% (45 cases); Young's modulus 18% low and 21% (29 cases); index 1% high and 3% (34 cases); dielectric constant κ 3% low and 37% (76 cases); Tauc gap 13% low and 23% (31 cases, and 1 with no value). Over amorphous materials of all sorts, they were 1% high and 2% for 50 bond lengths, and 1% high and 13% for 53 coordination numbers. No formation energy or thermal conductivity was compared.", "properties": {"density": {"bar": "met", "least_change_taken_as_resolved": "12%"}, "Young's modulus": {"bar": "missed, with an error in a change of 21% (23% among films), against a bar of 11% and 64% for predicting no change", "least_change_taken_as_resolved": "26%"}, "refractive index": {"bar": "missed, with an error in a change of 4.1% among films, against a bar of 3.5% and 19% for predicting no change", "least_change_taken_as_resolved": "7%"}, "dielectric constant κ": {"bar": "missed, with an error in a change of 37% (45% among films), against a bar of 15% and 90% for predicting no change", "least_change_taken_as_resolved": "57%"}, "Tauc gap": {"bar": "missed, with an error in a change of 23%, against a bar of 9% and 39% for predicting no change", "least_change_taken_as_resolved": "26%"}, "mean bond length": {"bar": "missed, with an error in a change of 2.7% among films, against a bar of 2% and 22% for predicting no change", "least_change_taken_as_resolved": "4%"}, "mean coordination number": {"bar": "missed, with an error in a change of 13% (15% among films), against a bar of 10% and 69% for predicting no change", "least_change_taken_as_resolved": "17%"}}}, "atoms_in_the_cell": {"Al": 5, "B": 5, "O": 63, "Si": 21, "Ti": 3}, "density_g_per_cm3": 2.296, "youngs_modulus_gpa": 57.401, "mean_coordination": 3.941, "mean_bond_length_angstrom": 1.628, "formation_energy_ev_per_atom": -2.936, "bulk_modulus_gpa": 33.137, "shear_modulus_gpa": 23.694, "failures": [], "structure_from_the_learned_potential": {"cubic_cell_side_angstrom": 11.173, "positions_angstrom": {"Al": [[8.371, 4.597, 7.464], [11.032, 10.938, 9.237], [7.042, 4.6, 9.816], [4.457, 6.725, 9.888], [4.38, 0.364, 3.016]], "B": [[9.01, 11.122, 11.167], [10.627, 3.766, 2.965], [7.158, 2.522, 7.439], [0.972, 1.236, 5.964], [6.182, 9.014, 9.277]], "O": [[0.119, 9.362, 8.411], [4.365, 1.262, 6.22], [0.331, 7.338, 6.974], [10.305, 3.436, 1.659], [4.832, 8.587, 9.192], [7.576, 5.484, 4.433], [1.953, 0.561, 6.635], [2.61, 8.821, 7.639], [3.138, 1.979, 11.025], [8.727, 10.868, 1.315], [9.004, 10.38, 3.757], [1.272, 9.489, 3.895], [1.05, 4.963, 6.016], [4.199, 3.754, 5.499], [1.71, 5.51, 11.128], [1.297, 0.642, 9.625], [3.118, 6.538, 8.756], [4.805, 0.443, 1.359], [10.354, 5.001, 10.802], [5.158, 2.053, 3.779], [7.579, 10.275, 5.966], [10.174, 9.56, 5.943], [8.663, 5.368, 1.885], [3.02, 2.223, 8.415], [2.679, 0.426, 3.124], [3.944, 10.943, 8.254], [9.104, 8.003, 7.703], [2.733, 5.574, 4.192], [9.306, 0.944, 5.644], [0.282, 6.575, 4.08], [1.075, 3.267, 9.916], [8.769, 2.864, 7.223], [10.106, 10.588, 10.642], [8.052, 3.858, 11.025], [5.168, 2.969, 1.188], [6.59, 2.645, 6.099], [5.694, 5.592, 9.977], [9.759, 5.315, 6.77], [8.13, 0.777, 10.492], [6.995, 1.306, 8.074], [0.027, 0.023, 2.395], [5.059, 9.117, 6.67], [7.059, 7.99, 9.191], [7.225, 6.348, 6.85], [7.217, 3.405, 2.879], [4.928, 4.641, 3.155], [1.669, 7.472, 1.784], [0.199, 2.192, 6.598], [3.779, 7.119, 0.25], [5.602, 1.505, 10.222], [6.922, 3.759, 8.199], [8.299, 5.699, 8.952], [10.269, 8.74, 2.227], [5.264, 10.432, 3.993], [0.674, 0.88, 4.7], [9.611, 3.965, 3.876], [0.575, 5.565, 8.661], [6.502, 10.288, 9.397], [5.112, 6.171, 5.273], [1.493, 7.974, 10.352], [0.73, 4.037, 3.399], [6.86, 7.983, 4.681], [9.971, 0.647, 8.175]], "Si": [[10.491, 8.661, 7.228], [9.87, 1.662, 6.969], [8.245, 4.601, 3.267], [1.16, 5.257, 4.41], [5.634, 3.282, 2.669], [6.686, 6.524, 5.273], [2.195, 7.031, 0.335], [7.914, 7.087, 8.195], [4.644, 1.659, 0.341], [9.818, 10.314, 2.36], [0.65, 4.787, 10.167], [2.101, 2.001, 9.776], [3.294, 0.993, 7.417], [4.061, 9.384, 7.892], [9.035, 10.577, 5.335], [5.134, 2.433, 5.468], [1.227, 11.092, 3.509], [6.839, 0.706, 9.56], [4.201, 5.062, 4.538], [9.307, 4.381, 0.71], [0.08, 5.681, 7.074]], "Ti": [[1.704, 7.577, 8.604], [0.555, 8.065, 3.038], [6.105, 9.549, 5.251]]}}, "structure_relaxed_by_dft": {"cubic_cell_side_angstrom": 11.177, "positions_angstrom": {"Al": [[8.367, 4.607, 7.467], [11.041, 10.951, 9.232], [7.047, 4.6, 9.823], [4.466, 6.732, 9.88], [4.387, 0.366, 3.019]], "B": [[9.021, 11.132, 11.164], [10.645, 3.746, 2.97], [7.15, 2.527, 7.444], [0.963, 1.25, 5.971], [6.173, 9.017, 9.266]], "O": [[0.122, 9.393, 8.398], [4.366, 1.247, 6.231], [0.326, 7.345, 6.973], [10.322, 3.422, 1.658], [4.821, 8.574, 9.178], [7.592, 5.465, 4.448], [1.944, 0.574, 6.644], [2.606, 8.799, 7.611], [3.14, 1.99, 11.028], [8.747, 10.896, 1.318], [8.998, 10.394, 3.761], [1.261, 9.501, 3.912], [1.058, 4.974, 6.02], [4.178, 3.734, 5.501], [1.7, 5.539, 11.131], [1.299, 0.654, 9.621], [3.12, 6.517, 8.76], [4.788, 0.428, 1.352], [10.358, 4.993, 10.807], [5.154, 2.035, 3.784], [7.573, 10.283, 5.978], [10.166, 9.565, 5.938], [8.678, 5.349, 1.895], [3.033, 2.229, 8.42], [2.686, 0.436, 3.146], [3.919, 10.931, 8.264], [9.122, 8.005, 7.718], [2.742, 5.59, 4.206], [9.304, 0.951, 5.65], [0.277, 6.574, 4.078], [1.087, 3.282, 9.911], [8.768, 2.877, 7.226], [10.118, 10.595, 10.638], [8.057, 3.846, 11.027], [5.172, 2.954, 1.197], [6.584, 2.656, 6.099], [5.707, 5.604, 9.979], [9.761, 5.319, 6.777], [8.125, 0.76, 10.483], [6.993, 1.304, 8.07], [0.03, 0.037, 2.404], [5.077, 9.12, 6.676], [7.058, 8.001, 9.174], [7.251, 6.344, 6.858], [7.223, 3.388, 2.888], [4.933, 4.623, 3.175], [1.667, 7.499, 1.773], [0.19, 2.214, 6.6], [3.781, 7.159, 0.226], [5.603, 1.504, 10.225], [6.918, 3.761, 8.214], [8.308, 5.699, 8.965], [10.277, 8.756, 2.238], [5.268, 10.431, 3.992], [0.668, 0.89, 4.706], [9.622, 3.936, 3.879], [0.575, 5.575, 8.66], [6.471, 10.294, 9.384], [5.129, 6.15, 5.296], [1.487, 7.992, 10.328], [0.744, 4.035, 3.409], [6.877, 7.977, 4.694], [9.978, 0.666, 8.18]], "Si": [[10.499, 8.674, 7.228], [9.866, 1.678, 6.971], [8.256, 4.579, 3.279], [1.167, 5.262, 4.41], [5.638, 3.266, 2.68], [6.703, 6.513, 5.283], [2.195, 7.062, 0.319], [7.932, 7.09, 8.206], [4.643, 1.654, 0.34], [9.826, 10.331, 2.371], [0.652, 4.799, 10.166], [2.106, 2.012, 9.777], [3.29, 0.988, 7.426], [4.051, 9.377, 7.882], [9.027, 10.588, 5.339], [5.127, 2.421, 5.474], [1.229, 11.104, 3.52], [6.832, 0.699, 9.553], [4.204, 5.054, 4.556], [9.317, 4.362, 0.712], [0.078, 5.686, 7.073]], "Ti": [[1.713, 7.557, 8.594], [0.557, 8.073, 3.044], [6.112, 9.543, 5.248]]}}, "run_times": ["melt and quench on the learned potential PET-MAD-S 1.6 (with VASP's single points, to correct its pressure), 6 runs (97 to 100 atoms): 4,270 to 17,459 s each on 4 vCPUs (AMD EPYC, Intel Xeon).", "r²SCAN+rVV10 relaxation in VASP, 6 runs (97 to 100 atoms): 218 to 526 s each on 16 vCPUs (AMD EPYC, Intel Xeon).", "r²SCAN response to a field in VASP, 4 runs (97 to 100 atoms): 1,482 to 2,168 s each on 16 vCPUs (AMD EPYC).", "r²SCAN response to a field in VASP (again, by damped steps, as the Born charges had missed their sum rule), 4 runs (97 to 100 atoms): 910 to 2,961 s each on 16 vCPUs (AMD EPYC, Intel Xeon).", "r²SCAN+rVV10 force constants in VASP, 4 runs (97 to 100 atoms): 415 to 891 s each on 16 vCPUs (AMD EPYC, Intel Xeon).", "r²SCAN+rVV10 elastic constants in VASP, 6 runs (97 to 100 atoms): 910 to 1,411 s each on 16 vCPUs (AMD EPYC).", "HSE06 levels in VASP, 4 runs (97 to 100 atoms): 163 to 306 s each on 16 vCPUs (AMD EPYC).", "r²SCAN optical spectrum in VASP, 4 runs (97 to 100 atoms): 631 to 953 s each on 16 vCPUs (AMD EPYC)."]}